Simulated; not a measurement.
{"formula": "Ru2As3", "space_group": "C2/m", "property": "band gap", "method": {"name": "HSE06, without phonons or spin–orbit coupling", "program": "our DFT code", "known_error": "In our tests HSE06 closed several narrow gaps, of up to 0.3 eV, and an optical one of 0.75 eV. A zero can also be false where the real crystal has a lower symmetry."}, "values": {"band_gap_eV": 0.0}, "structure": {"cell": {"a": 12.125, "b": 3.618, "c": 8.817, "beta": 121.59}, "sites": [["Ru", "4i", 0.1395, 0, 0.356], ["Ru", "4i", 0.2485, 0, 0.1313], ["As", "4i", 0.0951, 0, 0.8154], ["As", "4i", 0.3806, 0, 0.4651], ["As", "4i", 0.3904, 0, 0.8599]], "relaxed_in": "r²SCAN", "starting_structure": "a guess, made by putting other elements into another crystal's structure, and relaxing or resizing it with learned potentials"}, "ground_state": {"method": "r²SCAN", "program": "our DFT code", "energy_above_hull_meV_per_atom": 92, "band_gap_eV": 0.0, "magnetic_order": "none"}, "repeats": [{"of": "relaxation and ground state", "report": ["VASP relaxed Ru₂As₃ again in r²SCAN, from our DFT code's structure but with its own starting spins, with VASP's own PAW files and energies of the elements. Our DFT code's values are in brackets.", "It has space group C2/m, with a = 12.121 Å (12.125 Å), b = 3.619 Å (3.618 Å), c = 8.816 Å (8.817 Å), β = 121.57° (121.59°), and no atom shifted by more than 0.002 Å within the cell.", "Formation energy: −0.320 eV per atom (−0.314).", "Volume: 16.48 Å³ per atom (16.47).", "Gap in HSE06: 0.00 eV (0.00).", "Gap in r²SCAN: 0.00 eV (0.00)."], "run_times": {"this_calculation": ["The learned potential PET-OMat, finite-difference Hessian to precondition DFT's relaxation, 2 runs (10 atoms): 15 to 16 s each on 4 vCPUs (AMD EPYC).", "Our DFT code, HSE06 single point with band energies (10 atoms, 24 k-points, bands at 3 k-points): 14 s on 16 vCPUs (AMD EPYC)."]}}], "run_times": {"this_property": ["Our DFT code, HSE06 single point with band energies (10 atoms, 108 k-points, bands at 9 k-points): 40 s on 16 vCPUs (Intel Xeon)."]}}